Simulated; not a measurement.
{"formula": "Ca4Al6CrO16", "space_group": "I-4", "property": "orbital make-up of the electronic states", "method": {"name": "r²SCAN, with Löwdin's projections of the states", "program": "our DFT code", "known_error": "In our tests on 61 crystals, our DFT code and VASP agreed within 0.05 eV on a centre and 1 point on a share nine times in ten, but another choice of orbitals often changes a share by 10 to 60% of itself, and typically moves a centre by 0.1 eV, or by 0.3 for an early metal's d and 0.7 for a metal's p."}, "notes": ["Our DFT code projects the states on free atoms' orbitals, made orthogonal by Löwdin's method, and our own script averages over energy, so counts and shares are approximate.", "A shell's centre is the mean energy of the middle 80% of its filled states, over all its element's atoms, and its marks are the means around their 10% and 90% points. Its count includes its share of the bonds, so a formally empty shell has one too.", "What a shell has below the lowest energy that is counted, as in the 2s bands of N, O and F, is left out, so its count can be short.", "Energies are from the valence-band top, and states are counted down to −12 eV. A shell may have gaps between its marks, so its centre is a mean and needn't be a level. Weight in a distant band can pull a mark far out, and the centre too.", "The shares of the highest filled and the lowest empty state are means over any states that are degenerate with them. Those within 0.3 eV can differ, since a flatter band nearby can outweigh that state.", "The rest of the states lies in shells that aren't named, such as most elements' outer s, or in no orbital, as between the atoms. Most metals' empty p shells aren't projected on, so their neighbours' counts and shares take in part of that weight.", "The empty d shell of Ca is projected on for the shares, and not for the counts.", "The d shell of Ca is wide enough to take in part of the neighbours' states, so its weight in the filled states can be too high.", "The remaining notes are on the crystal's structure and ground state.", "In a chromate or an alkali metal's vanadate, the gap in r²SCAN can be too wide, as four were by 15 to 23% in our tests."], "values": {"filled_shells": {"Al 3p": {"electrons_per_atom": 0.7, "centre_eV": -2.61, "lower_mark_eV": -3.9, "upper_mark_eV": -1.1}, "Cr 3d": {"electrons_per_atom": 3.9, "centre_eV": -3.71, "lower_mark_eV": -3.9, "upper_mark_eV": -3.3}, "O 2p": {"electrons_per_atom": 5.2, "centre_eV": -1.76, "lower_mark_eV": -3.9, "upper_mark_eV": -0.3}}, "shares_within_0.3_eV_of_the_valence_band_top_percent": {"O 2p": 95, "Ca 3d": 2, "Al 3p": 1, "the rest": 2}, "shares_within_0.3_eV_of_the_conduction_band_bottom_percent": {"Cr 3d": 53, "O 2p": 38, "Ca 3d": 3, "Al 3p": 1, "the rest": 5}, "shares_of_the_highest_filled_state_percent": {"O 2p": 97, "Ca 3d": 1, "the rest": 2}, "shares_of_the_lowest_empty_state_percent": {"Cr 3d": 55, "O 2p": 33, "Ca 3d": 6, "the rest": 5}}, "structure": {"cell": {"a": 9.233, "c": 9.385}, "sites": [["Ca", "8g", 0.2078, 0.2608, 0.0246], ["Al", "2a", 0, 0, 0], ["Al", "2b", 0, 0, 0.5], ["Al", "8g", 0.0142, 0.2482, 0.7449], ["Cr", "2c", 0, 0.5, 0.25], ["O", "8g", -0.0135, 0.6446, 0.1493], ["O", "8g", 0.0229, 0.8419, 0.9042], ["O", "8g", 0.0692, 0.1484, 0.5963], ["O", "8g", 0.1481, 0.6647, 0.7039]], "relaxed_in": "r²SCAN", "starting_structure": "a calculated one from the Materials Project"}, "ground_state": {"method": "r²SCAN", "program": "our DFT code", "energy_above_hull_meV_per_atom": 22, "magnetic_order": "none"}, "run_times": {"this_property": ["Our DFT code, r²SCAN single point with density of states, 2 runs (27 atoms, 4×4×4 k-mesh, 9×9×9 k-mesh for the density of states): 57 to 66 s each on 16 vCPUs (AMD EPYC).", "Of these, the runs added for the analysis of the shells (methods run: r²SCAN) used 15 vCPU-minutes.", "Of these, the runs added for the analysis of the band edges (methods run: r²SCAN) used 18 vCPU-minutes.", "A calculation may also rest on runs that weren't added for it."]}}